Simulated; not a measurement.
{"series": "Capture at the levels of Nb_Hf–S_O in monoclinic HfO₂", "what_changes": "the charge", "about": "These values are gathered from the members' own records, and the series may have further members that aren't given here. A pair of members is compared in the methods that have both. The methods disagree on it if two put it in opposite orders, each by more than any stated margin, and it's otherwise too close to tell if one is within that margin. Signs are counted likewise. A percentage is null where the mean size is within the margin. Agreement between methods doesn't show that they're right.", "quantities": [{"quantity": "the level above the valence band, in eV", "methods_and_checks": ["DFT, in supercells of 120 to 224 sites, with the screened hybrid HSE06, r²SCAN with 1/ε∞ of exact exchange (DD-r²SCAN), the middle-range hybrid HISS and plain r²SCAN. Each has its own band edges and its own curves, along the line between the two charges' minima. A small v is a vacancy. HSE06's levels passed their lab check, missing 55 measured ones, mostly in Si, Ge and GaN, by 0.13 eV on average (10% of the gap), while HISS's and r²SCAN's failed it. HSE06's differences within a host missed by 0.14 eV, nearly their own mean size, its only three in oxides were about 0.4 eV too shallow, and no gate oxide or silicon nitride was checked."], "members": [{"member": "(+3/+2)", "note": "It lies on site 2 of O's 2 kinds (3 Hf at a mean 2.08 Å in the crystal). +2 is never the stable charge. Its own record has further notes. In Nb_Hf–S_O(+3), S has left its site. In Nb_Hf–S_O(+2), S has left its site.", "HSE06": 2.25, "DD-r²SCAN": 2.59, "HISS": 2.84, "r²SCAN": 1.32}, {"member": "(+2/+1)", "note": "It lies on site 2 of O's 2 kinds (3 Hf at a mean 2.08 Å in the crystal). +2 is never the stable charge. Its own record has further notes. In Nb_Hf–S_O(+2), S has left its site.", "HSE06": 1.3, "DD-r²SCAN": 1.7, "HISS": 1.75, "r²SCAN": 0.61}, {"member": "(+1/0)", "note": "It lies on site 2 of O's 2 kinds (3 Hf at a mean 2.08 Å in the crystal). Its own record has further notes.", "HSE06": 3.71, "DD-r²SCAN": 4.06, "HISS": 4.09, "r²SCAN": 3.08}, {"member": "(0/-1)", "note": "It lies on site 2 of O's 2 kinds (3 Hf at a mean 2.08 Å in the crystal).", "HSE06": 4.29, "DD-r²SCAN": 4.65, "HISS": 4.82, "r²SCAN": 3.52}, {"member": "(-1/-2)", "note": "It lies on site 2 of O's 2 kinds (3 Hf at a mean 2.08 Å in the crystal). It's outside the gap in r²SCAN.", "HSE06": 5.54, "DD-r²SCAN": 6.17, "HISS": 6.41, "r²SCAN": 4.67}], "agreement": {"margin": 0.03, "all methods": {"on_each_member's_sign": {"agree": 5, "disagree": 0}, "on_each_pair's_order": {"agree": 10, "disagree": 0}}, "DD-r²SCAN against HSE06": {"on_each_member's_sign": {"agree": 5, "disagree": 0}, "on_each_pair's_order": {"agree": 10, "disagree": 0}, "mean_difference": 0.416, "mean_absolute_difference_as_percent_of_the_mean_size": 12.2, "mean_absolute_difference_in_changes_between_members_as_percent_of_their_mean_size": 6.0}, "HISS against HSE06": {"on_each_member's_sign": {"agree": 5, "disagree": 0}, "on_each_pair's_order": {"agree": 10, "disagree": 0}, "mean_difference": 0.564, "mean_absolute_difference_as_percent_of_the_mean_size": 16.5, "mean_absolute_difference_in_changes_between_members_as_percent_of_their_mean_size": 10.6}, "r²SCAN against HSE06": {"on_each_member's_sign": {"agree": 5, "disagree": 0}, "on_each_pair's_order": {"agree": 10, "disagree": 0}, "mean_difference": -0.778, "mean_absolute_difference_as_percent_of_the_mean_size": 22.8, "mean_absolute_difference_in_changes_between_members_as_percent_of_their_mean_size": 7.4}}}, {"quantity": "the mean of the two charges' relaxation energies, in eV", "methods_and_checks": ["DFT, in supercells of 120 to 224 sites, with the screened hybrid HSE06, r²SCAN with 1/ε∞ of exact exchange (DD-r²SCAN), the middle-range hybrid HISS and plain r²SCAN. Each has its own band edges and its own curves, along the line between the two charges' minima. A small v is a vacancy. These missed their lab check: 20 in HSE06, mostly in GaN, were too large by 0.17 eV on average (53% of their mean), as an offset and not a factor, though changes within a host were good to 28%."], "members": [{"member": "(+3/+2)", "note": "It lies on site 2 of O's 2 kinds (3 Hf at a mean 2.08 Å in the crystal). +2 is never the stable charge. Its own record has further notes. In Nb_Hf–S_O(+3), S has left its site. In Nb_Hf–S_O(+2), S has left its site.", "DD-r²SCAN": 2.08, "HISS": 2.15, "r²SCAN": 1.84}, {"member": "(+2/+1)", "note": "It lies on site 2 of O's 2 kinds (3 Hf at a mean 2.08 Å in the crystal). +2 is never the stable charge. Its own record has further notes. In Nb_Hf–S_O(+2), S has left its site. r²SCAN's rests on an extended curve.", "HSE06": 1.26, "DD-r²SCAN": 1.31, "r²SCAN": 1.09}, {"member": "(+1/0)", "note": "It lies on site 2 of O's 2 kinds (3 Hf at a mean 2.08 Å in the crystal). Its own record has further notes.", "HSE06": 0.84, "DD-r²SCAN": 0.87, "HISS": 0.92, "r²SCAN": 0.76}, {"member": "(0/-1)", "note": "It lies on site 2 of O's 2 kinds (3 Hf at a mean 2.08 Å in the crystal).", "HSE06": 0.76, "DD-r²SCAN": 0.8, "HISS": 0.84, "r²SCAN": 0.7}, {"member": "(-1/-2)", "note": "It lies on site 2 of O's 2 kinds (3 Hf at a mean 2.08 Å in the crystal). HSE06's, DD-r²SCAN's, HISS's and r²SCAN's rest on an extended curve.", "HSE06": 0.79, "DD-r²SCAN": 0.83, "HISS": 0.88}]}, {"quantity": "the classical barrier to capturing an electron, in eV, where the level is in the gap and the curves give one under 2.5", "methods_and_checks": ["DFT, in supercells of 120 to 224 sites, with the screened hybrid HSE06, r²SCAN with 1/ε∞ of exact exchange (DD-r²SCAN), the middle-range hybrid HISS and plain r²SCAN. Each has its own band edges and its own curves, along the line between the two charges' minima. A small v is a vacancy. These missed their lab check: half of 16 in HSE06 were 0.12 to 2.3 eV where the measured activation energy is under 0.09, so a high one doesn't show that the real capture is slow."], "members": [{"member": "(+3/+2)", "note": "It lies on site 2 of O's 2 kinds (3 Hf at a mean 2.08 Å in the crystal). +2 is never the stable charge. Its own record has further notes. In Nb_Hf–S_O(+3), S has left its site. In Nb_Hf–S_O(+2), S has left its site. DD-r²SCAN's and HISS's rest on an extended curve. In HSE06 and r²SCAN the carrier moves to other atoms on the way to the conduction band, and the curves follow it."}, {"member": "(+2/+1)", "note": "It lies on site 2 of O's 2 kinds (3 Hf at a mean 2.08 Å in the crystal). +2 is never the stable charge. Its own record has further notes. In Nb_Hf–S_O(+2), S has left its site. DD-r²SCAN's rests on an extended curve."}, {"member": "(+1/0)", "note": "It lies on site 2 of O's 2 kinds (3 Hf at a mean 2.08 Å in the crystal). Its own record has further notes. HSE06's and HISS's rest on an extended curve."}, {"member": "(0/-1)", "note": "It lies on site 2 of O's 2 kinds (3 Hf at a mean 2.08 Å in the crystal).", "r²SCAN": 0.06}, {"member": "(-1/-2)", "note": "It lies on site 2 of O's 2 kinds (3 Hf at a mean 2.08 Å in the crystal). DD-r²SCAN's rests on an extended curve.", "DD-r²SCAN": 0.05}]}, {"quantity": "the classical barrier to capturing a hole, in eV, where the level is in the gap and the curves give one under 2.5", "methods_and_checks": ["DFT, in supercells of 120 to 224 sites, with the screened hybrid HSE06, r²SCAN with 1/ε∞ of exact exchange (DD-r²SCAN), the middle-range hybrid HISS and plain r²SCAN. Each has its own band edges and its own curves, along the line between the two charges' minima. A small v is a vacancy. These missed their lab check: half of 16 in HSE06 were 0.12 to 2.3 eV where the measured activation energy is under 0.09, so a high one doesn't show that the real capture is slow."], "members": [{"member": "(+3/+2)", "note": "It lies on site 2 of O's 2 kinds (3 Hf at a mean 2.08 Å in the crystal). +2 is never the stable charge. Its own record has further notes. In Nb_Hf–S_O(+3), S has left its site. In Nb_Hf–S_O(+2), S has left its site.", "HSE06": 0.0, "DD-r²SCAN": 0.01, "HISS": 0.01, "r²SCAN": 0.08}, {"member": "(+2/+1)", "note": "It lies on site 2 of O's 2 kinds (3 Hf at a mean 2.08 Å in the crystal). +2 is never the stable charge. Its own record has further notes. In Nb_Hf–S_O(+2), S has left its site. HSE06's, DD-r²SCAN's, HISS's and r²SCAN's rest on an extended curve.", "HSE06": 0.02, "r²SCAN": 0.03}, {"member": "(+1/0)", "note": "It lies on site 2 of O's 2 kinds (3 Hf at a mean 2.08 Å in the crystal). Its own record has further notes. HSE06's is over 2.5."}, {"member": "(0/-1)", "note": "It lies on site 2 of O's 2 kinds (3 Hf at a mean 2.08 Å in the crystal). HSE06's is over 2.5."}, {"member": "(-1/-2)", "note": "It lies on site 2 of O's 2 kinds (3 Hf at a mean 2.08 Å in the crystal). HSE06's is over 2.5."}]}]}